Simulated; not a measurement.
{"formula": "La4Y4Sc", "space_group": "I4/mmm", "property": "Bader charges", "method": {"name": "r²SCAN, with Bader's analysis of the density", "program": "our DFT code", "known_error": "In our tests on over 100 crystals, our DFT code's and VASP's mean charges of an element differed by 0.01 e in the median, and by about 0.3 e at most, in perchlorates, where our DFT code's match a calculation with all the electrons."}, "notes": ["A Bader charge is not an oxidation state: in a salt it's usually smaller, and in an alloy it also counts how the atoms share the space.", "Our own script averages the atoms' charges, and gives any maximum of the density on a bond between two like atoms of a non-metal or metalloid to those atoms.", "Electrons between the atoms, as in an electride, count as an atom's unless the density has a maximum there.", "The remaining notes are on the crystal's structure and ground state.", "r²SCAN can give a metal moments that are too large, or that the real one lacks, and can choose the wrong order."], "values": {"mean_charges_e": {"La": -0.03, "Y": 0.1, "Sc": -0.25}, "mean_basin_volumes_Å3": {"La": 36.8, "Y": 32.8, "Sc": 31.8}}, "structure": {"cell": {"a": 10.979, "c": 5.151}, "sites": [["La", "8i", 0.3322, 0, 0], ["Y", "8h", 0.3394, 0.3394, 0], ["Sc", "2a", 0, 0, 0]], "relaxed_in": "r²SCAN", "starting_structure": "a calculated one from the Alexandria database"}, "ground_state": {"method": "r²SCAN", "program": "our DFT code", "energy_above_hull_meV_per_atom": 62, "magnetic_order": "ferromagnetic"}, "run_times": {"this_property": ["Our DFT code, r²SCAN single point with Bader charges (9 atoms, 360 k-points, spin-polarised): 43 s on 16 vCPUs (AMD EPYC)."]}}